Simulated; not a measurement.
{"formula": "Co2SiO4", "space_group": "Pnma", "property": "relaxed structure and ground state", "method": {"name": "r²SCAN+D4", "program": "dft", "in_general": "The crystal is relaxed with density functional theory in a plane-wave PAW code, using r²SCAN+D4, with spin. That is r²SCAN, a meta-GGA functional, with the D4 correction for dispersion forces. DFT starts from a learned potential's guess (PET-MAD or PET-OMat) where that lies near the starting structure, and from the starting structure too where the guess goes far. A few collinear magnetic orders are tried wherever a moment survives, and the relaxation keeps the starting symmetry unless such an order lowers it. All this is at 0 K, for perfectly ordered crystals, without zero-point energy, spin–orbit coupling or a Hubbard U. D4 adds an attraction between pairs of atoms, whose strength goes by their elements, their numbers of neighbours and their estimated charges, and a term for triples. For many elements the pairs' strength can change abruptly with the number of neighbours, which put steps of up to 40 meV per atom in the energies of their measured crystals as we scaled the cells. Such steps turned up with Be, Na, Mg, K, Ca, Cr, Mn, Fe, Co, Ni, Rb, Sr, Tc, Ru, Pd, In, Sn, Cs, Ba, Eu, Re, Os, Tl and Pb, though seldom with some of them. Smaller ones, of up to about 7 meV per atom, also turned up with some of the other elements, most often Mo and W."}, "notes": ["The dispersion term of r²SCAN+D4 can change abruptly with an atom's number of neighbours. As we scaled measured crystals' cells, this put steps of up to 9 meV per atom in the energies of some with Co. We didn't check this crystal or its elements' references for such a step. One could make its cell and energy wrong."], "caution": "Some of these results are doubtful; see the notes after them.", "structure": {"cell": {"a": 10.192, "b": 5.96, "c": 4.778}, "sites": [["Co", "4a", 0, 0, 0], ["Co", "4c", 0.2232, 0.25, 0.4916], ["Si", "4c", 0.4044, 0.25, 0.9279], ["O", "4c", 0.0524, 0.25, 0.7146], ["O", "4c", 0.4079, 0.25, 0.2672], ["O", "8d", 0.1651, 0.532, 0.2801]], "relaxed_in": "r²SCAN+D4", "starting_structure": "a measured one from the Crystallography Open Database", "before_relaxation": {"space_group": "Pnma", "cell": {"a": 10.3, "b": 6.003, "c": 4.782}, "sites": [["Co", "4a", 0, 0, 0], ["Co", "4c", 0.2235, 0.25, 0.4914], ["Si", "4c", 0.4051, 0.25, 0.9282], ["O", "4c", 0.0513, 0.25, 0.7156], ["O", "4c", 0.408, 0.25, 0.2671], ["O", "8d", 0.1642, 0.5336, 0.2817]]}}, "values": {"volume_Å3_per_atom": 10.36, "density_g_per_cm3": 4.81, "formation_energy_eV_per_atom": -1.954, "band_gap_eV": 1.03, "least_direct_gap_eV": 1.2, "magnetic_order": "ferrimagnetic", "net_spin_moment_μB_per_formula_unit": 1.5, "largest_atomic_spin_moment_μB": 2.56}, "measured": ["Measured at 300 K: a = 10.300 Å, b = 6.003 Å and c = 4.782 Å (Sazonov et al., Acta Crystallographica B, 2008; COD 2104226). The relaxed volume is 1.8% smaller. In the measured cell, the relaxed fractional coordinates put every atom within 0.02 Å of its measured place."], "notes_on_the_results": {"notes": ["Relaxed Co₂SiO₄: space group Pnma, 28 atoms in the primitive cell, 10.36 Å³ per atom, 4.81 g/cm³", "Neighbours: Co1 has 6 O (2 at 2.08, 2 at 2.09 and 2 at 2.16 Å) [CoO₆ octahedron, angles 74 to 106°]. Co2 has 6 O at 2.04 to 2.21 Å [CoO₆ octahedron, angles 72 to 110°]. Si has 4 O (1 at 1.62, 2 at 1.64 and 1 at 1.65 Å) [SiO₄ tetrahedron, angles 102 to 116°]. O1 has 1 Si at 1.65 Å and 3 Co (1 at 2.04 and 2 at 2.09 Å). O2 has 1 Si at 1.62 Å and 3 Co (2 at 2.08 and 1 at 2.17 Å). O3 has 1 Si at 1.64 Å and 3 Co (1 at 2.05, 1 at 2.16 and 1 at 2.21 Å). The shortest Co–Si distance is 2.71 Å, Co–Co 2.98 Å and Si–Si 3.63 Å.", "Formation energy: −1.954 eV per atom, from ferromagnetic fcc Co (space group Fm-3m; r²SCAN+D4 puts this form 26 meV per atom lower than hcp Co), Si (space group Fd-3m) and O₂ molecules.", "Magnetism: ferrimagnetic, with a net moment of 1.50 μB per formula unit (μ₀M = 0.241 T). Spins are opposed in half of the Co1–Co1 pairs at 2.98 Å and in 1/4 of the Co1–Co2 pairs at 3.19 Å. The moments within atomic spheres, whose radii are about 0.4 of each atom's shortest bond and so grow with it, are Co1 2.56 and −2.55; Co2 ±2.56; O1 0.04; O2 0.11 and −0.03; O3 0.04 and −0.03 μB.", "This is the lowest state found from 40 collinear starts. On the structure to which parallel spins first relaxed, rougher runs with fewer k-points give the states these energies in meV per Co, by the share of pairs that are opposed: none of Co1–Co1 at 2.95 Å, half of Co1–Co2 at 3.20 Å and all at 3.62 Å, −42; none of Co1–Co1 at 2.95 Å, half of Co1–Co2 at 3.20 Å and half at 3.62 Å, −42; this order (half of Co1–Co1 at 2.95 Å, 1/4 of Co1–Co2 at 3.20 Å and 3/4 at 3.62 Å), −41; all of Co1–Co1 at 2.95 Å, half of Co1–Co2 at 3.20 Å and half at 3.62 Å, −37; parallel, 0. With each relaxed and with the full k-points, this state lies 8.9 meV per Co below parallel spins. The order that is lowest in the list was relaxed too, and ended clearly higher. The list leaves out further states, from −39 up.", "Parallel spins gain 45 meV per Co by a distortion that changes the crystal's symmetry, to which an opposed order led, and the comparison allows for that.", "This order strains the crystal by up to 0.3% and shifts atoms by up to 0.03 Å, which is averaged out in the structure above. Before that averaging, 3/4 of Co1 has 6 O (2 at 2.08, 2 at 2.10 and 2 at 2.15 Å) and 1/4 has 6 O (2 at 2.07, 2 at 2.09 and 2 at 2.18 Å); half of Co2 has 6 O at 2.04 to 2.22 Å and half has 6 O at 2.03 to 2.21 Å.", "The list is from before parallel spins gained 45 meV per Co, so its differences hold much of that gain, and aren't couplings of the spins.", "Band gap (r²SCAN+D4): 1.03 eV, from the top of the valence bands at the zone-boundary point k = (0.5, 0, 0) in the majority spin to the bottom of the conduction bands at the zone-boundary point k = (0, 0, 0.5) in the other. The least direct gap within one spin is 1.20 eV, at Γ. Here k is in the reciprocal axes of the conventional cell."]}, "run_times": {"this_calculation": ["The learned potential PET-OMat, first guess at the structure, which DFT may not use (28 atoms): 12 s on 4 vCPUs (Intel Xeon).", "r²SCAN+D4 single point, 6 runs (28 atoms): from 24 s (48 k-points, light settings) to 12 min (36 k-points, spin-polarised) on 4 vCPUs, summing to 23 min.", "r²SCAN+D4 single point, 46 runs (spin-polarised): from 20 s (28 atoms, 48 k-points, light settings) to 20 min (56 atoms, 80 k-points) on 16 vCPUs, summing to 1.9 h.", "r²SCAN+D4 relaxation, 12 runs (spin-polarised): from 40 s (28 atoms, 64 k-points, 2 steps) to 14 min (28 atoms, 128 k-points, 2 steps) on 16 vCPUs, summing to 84 min.", "r²SCAN+D4 relaxation, 2 runs (56 atoms, spin-polarised): 8.2 min (32 k-points, 7 steps) and 38 min (80 k-points, 8 steps) on 32 vCPUs.", "r²SCAN+D4 relaxation, with its SCF unconverged, 2 runs (28 atoms, 36 k-points, spin-polarised): 68 s each on 16 vCPUs (AMD EPYC).", "r²SCAN+D4 single point with band energies, 2 runs (28 atoms, 128 k-points, spin-polarised): 2.1 min (bands at 139 k-points) and 3.3 min (bands at 37 k-points) on 16 vCPUs.", "Together these used 81 vCPU-hours."]}}